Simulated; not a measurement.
{"material": "amorphous SiO₂/largely crystalline HfO₂ with an oxide layer of 75% P and 25% Ta", "family": "dipole layers between amorphous silica and largely crystalline hafnia", "design": {"dopant": "Ta", "codopant": "P", "share": 75}, "added_cations_1e14_per_cm2": {"P": 5.44, "Ta": 1.81}, "method": "Learned potentials made this structure. NEP89 quenched the two films, and PET-MAD relaxed them, and then, with every mass set to 25 u, melted the middle of the stack at 5000 K, held it at 3200 K for 4.5 ps, cooled it to 1400 K in 9 ps and then to 100 K, and relaxed it. r²SCAN at 500 eV (PAW, Γ point, dipole correction) then relaxed it for up to 12 steps, towards 0.12 eV/Å. Atoms tagged 0 stayed where the potentials put them, and those tagged 2 moved as one body. The undoped stacks' and crystalline oxides' values were calculated beforehand in the DFT code, with the same PAW files. A threshold shift is the vacuum step of a blank, which is the same stack with a layer of HfO₂, less this stack's. In trials with P alone, no chain of bonds joined the silica to the hafnia in 3 of 16 cells. The shift of such a cell is that of two separate faces with the oxide between them, and not of a bonded gate stack.", "check_against_measurements": "This method missed its check: for six elements, differences between mean shifts were 0.32 V off, where 0.25 was allowed and predicting no change gives 0.44. That supports a large change's direction, and not its size. The other quantities are unchecked.", "limits": "There is no silicon channel, gate metal or fixed charge, and the layer was put at the interface by hand. The potentials have no explicit long-range electrostatics. PET-MAD's energies favour large dipoles more than r²SCAN's do, so it probably exaggerates differences between layers. The slab's free faces can set its gap. The melt's height is fixed by an assumed volume for each oxide, which the added thickness mostly repeats.", "note": "This is one small glass. Its step scatters from glass to glass by 0.6 to 1.2 V, depending on the layer, so only the mean of many is a prediction. A state's shares are as the DFT code divides it among the atoms, and another division would give other shares.", "zero_of_the_shifts": "The blank only adds HfO₂ to HfO₂, which should shift nothing, yet its vacuum step lies 0.26 ± 0.05 V from that of the stack with no layer, for an unknown cause. So the zero of these shifts is unsure by about that much, and those from the blank were mostly more negative than the measured ones.", "r2SCAN": {"vacuum_step_hafnia_less_silica_eV": -1.31, "slab_gap_eV": 3.981, "highest_filled_state_shares": {"O": 0.94, "Si": 0.0, "Hf": 0.01, "P": 0.05, "Ta": 0.0}, "lowest_empty_state_shares": {"O": 0.35, "Si": 0.0, "Hf": 0.08, "P": 0.02, "Ta": 0.55}, "threshold_shift_V": 0.165, "largest_force_left_eV_per_angstrom": 0.118, "dopants": {"P": {"effective_coordination_number": 3.84, "oxygen_bond_angstrom": 1.536, "share_of_its_oxygens_on_Si": 0.26, "share_of_its_oxygens_on_Hf": 0.35}, "Ta": {"effective_coordination_number": 4.7, "oxygen_bond_angstrom": 1.922, "share_of_its_oxygens_on_Si": 0.0, "share_of_its_oxygens_on_Hf": 0.6}}, "Si_O_Si_bridges": 45, "oxygens_on_one_Si": 6, "O_O_bonds": 0}, "structure_from_the_learned_potentials": {"cell_angstrom": [10.5, 10.5, 30.0], "elements": "O O O O O O O O O Si O O Si Si O Si Si Si O O O O O O O Si O O O O O Si O O O O O O O O O O Si Si Si O Si O O O Si O O O Si Si O O Si Si Si O Si O Si Si O O Si O Si Si O Hf O O Hf Hf Hf O O Hf Hf O O O O Hf O O O O Hf Hf Hf Hf Hf O O O O Hf Hf O O O Hf O Hf O O O Hf Hf O O Hf O O Hf O Hf O O O Hf Hf O O O O O O Hf O O O O O O O O O O P O O O O P O O O P O O O O O Ta O O O P O O O O P P Ta O", "tags": "0110111011010100010100100010011100100001110011011111110100010000010011112111221212211112112211111122211222221222112122222212122111112212221211111111111111111111111111111111", "positions_angstrom": [[2.528, 2.356, 7.7], [2.532, 8.237, 10.753], [9.535, 0.375, 10.351], [9.384, 2.866, 5.427], [2.667, 3.003, 11.942], [0.182, 4.08, 11.792], [9.926, 9.54, 13.012], [5.701, 1.542, 8.085], [4.82, 2.192, 10.534], [1.459, 7.454, 9.848], [9.777, 0.232, 5.697], [1.222, 6.005, 10.466], [1.121, 2.605, 8.474], [9.893, 0.694, 13.236], [4.651, 5.591, 5.157], [5.046, 5.304, 8.312], [5.757, 1.38, 6.472], [10.401, 9.843, 9.461], [10.267, 6.33, 7.513], [8.563, 1.314, 12.497], [6.161, 8.542, 7.815], [0.676, 4.146, 8.317], [4.56, 1.309, 12.963], [8.3, 8.687, 6.145], [2.06, 7.514, 8.298], [2.782, 2.344, 6.081], [3.324, 0.088, 11.344], [6.246, 7.569, 5.372], [6.214, 5.723, 7.28], [0.052, 8.3, 9.966], [1.518, 10.262, 9.36], [10.303, 5.527, 11.131], [2.756, 3.814, 5.393], [6.211, 10.37, 5.998], [7.446, 2.191, 10.063], [10.495, 1.789, 7.632], [9.468, 9.701, 8.151], [2.093, 6.323, 5.988], [4.251, 1.66, 5.859], [4.134, 9.388, 9.113], [1.105, 2.295, 10.044], [6.074, 8.108, 10.486], [6.706, 8.83, 6.318], [8.045, 3.649, 6.014], [2.875, 9.674, 10.087], [5.008, 3.878, 12.608], [3.29, 5.213, 5.976], [7.668, 8.317, 12.574], [0.629, 1.499, 12.545], [4.66, 6.668, 9.085], [4.213, 2.58, 11.97], [5.701, 4.066, 9.119], [6.998, 10.388, 10.993], [9.78, 6.77, 12.075], [1.117, 7.121, 7.027], [8.148, 1.003, 10.952], [1.428, 1.684, 5.432], [7.371, 4.934, 5.185], [9.78, 4.975, 8.279], [1.107, 2.742, 11.608], [6.162, 5.963, 5.674], [6.855, 2.518, 6.037], [9.676, 9.382, 6.58], [8.59, 4.231, 7.453], [10.389, 1.69, 6.001], [5.252, 8.182, 9.097], [3.717, 4.89, 7.506], [0.492, 8.458, 6.335], [6.519, 9.037, 11.706], [9.322, 5.28, 9.826], [5.949, 2.484, 9.411], [9.222, 8.034, 12.981], [3.517, 9.095, 24.843], [2.972, 3.092, 16.452], [8.876, 3.279, 19.545], [7.359, 8.358, 17.757], [1.768, 2.694, 24.412], [1.769, 7.943, 24.41], [10.476, 4.04, 18.346], [7.02, 6.654, 24.779], [6.535, 0.961, 16.589], [3.517, 5.279, 23.312], [5.268, 7.942, 24.411], [3.485, 7.965, 21.237], [0.958, 2.998, 19.624], [4.454, 5.655, 14.354], [5.699, 0.693, 18.967], [0.022, 0.03, 23.312], [9.117, 8.447, 19.755], [0.656, 5.926, 18.953], [0.016, 3.845, 24.836], [5.267, 9.41, 23.023], [1.926, 1.624, 20.623], [5.171, 1.578, 20.777], [5.145, 6.904, 20.687], [0.023, 9.787, 19.001], [7.056, 4.198, 19.519], [6.99, 7.896, 20.908], [0.019, 6.656, 24.779], [3.52, 1.405, 24.785], [1.769, 4.159, 23.021], [7.112, 9.406, 19.551], [3.165, 9.158, 19.703], [8.77, 9.414, 23.019], [1.77, 1.432, 22.831], [8.772, 6.684, 22.825], [8.768, 2.692, 24.405], [0.019, 9.097, 24.837], [8.638, 1.573, 20.68], [7.015, 3.843, 24.832], [5.265, 1.431, 22.825], [7.019, 1.404, 24.776], [8.735, 6.73, 20.675], [1.847, 6.592, 20.678], [5.268, 6.682, 22.827], [1.491, 1.832, 15.912], [5.266, 2.693, 24.406], [8.768, 4.162, 23.018], [8.774, 1.434, 22.823], [0.018, 5.278, 23.31], [1.771, 6.681, 22.827], [7.018, 0.027, 23.31], [10.487, 0.603, 21.012], [3.518, 3.846, 24.838], [3.591, 0.164, 21.144], [7.017, 5.279, 23.31], [3.518, 0.028, 23.316], [10.473, 5.775, 21.262], [5.376, 6.964, 16.307], [7.056, 5.428, 21.167], [3.555, 5.502, 21.138], [3.633, 2.673, 20.456], [1.771, 9.407, 23.019], [8.77, 7.946, 24.407], [6.813, 2.742, 20.894], [3.518, 6.654, 24.782], [0.019, 1.404, 24.782], [5.266, 4.16, 23.016], [5.21, 9.401, 12.628], [7.019, 9.095, 24.836], [8.339, 5.739, 18.761], [9.877, 2.755, 16.824], [5.819, 5.878, 18.875], [9.855, 1.076, 14.838], [0.013, 1.49, 16.211], [1.684, 4.387, 17.24], [3.741, 3.303, 14.623], [1.928, 0.255, 19.135], [4.206, 4.813, 16.718], [4.212, 6.06, 15.871], [10.447, 6.147, 16.298], [2.885, 6.816, 15.95], [6.266, 3.921, 14.844], [4.996, 4.107, 14.166], [1.231, 8.521, 20.247], [9.315, 7.489, 14.525], [10.398, 0.331, 17.169], [7.025, 0.211, 21.197], [3.035, 9.913, 13.809], [1.512, 6.759, 17.428], [8.019, 6.034, 16.05], [4.212, 1.827, 17.348], [5.133, 8.637, 19.412], [3.969, 10.362, 12.793], [9.484, 4.928, 14.269], [8.625, 0.332, 19.151], [0.778, 8.413, 17.598], [2.886, 7.163, 18.762], [9.36, 6.044, 15.196], [5.735, 1.598, 17.626], [6.934, 6.656, 17.466], [6.214, 2.99, 18.166]]}, "structure_after_r2SCAN": {"cell_angstrom": [10.5, 10.5, 30.0], "elements": "O O O O O O O O O Si O O Si Si O Si Si Si O O O O O O O Si O O O O O Si O O O O O O O O O O Si Si Si O Si O O O Si O O O Si Si O O Si Si Si O Si O Si Si O O Si O Si Si O Hf O O Hf Hf Hf O O Hf Hf O O O O Hf O O O O Hf Hf Hf Hf Hf O O O O Hf Hf O O O Hf O Hf O O O Hf Hf O O Hf O O Hf O Hf O O O Hf Hf O O O O O O Hf O O O O O O O O O O P O O O O P O O O P O O O O O Ta O O O P O O O O P P Ta O", "tags": "0110111011010100010100100010011100100001110011011111110100010000010011112111221212211112112211111122211222221222112122222212122111112212221211111111111111111111111111111111", "positions_angstrom": [[2.528, 2.356, 7.7], [2.521, 8.206, 10.764], [9.532, 0.373, 10.327], [9.384, 2.866, 5.427], [2.681, 2.97, 11.921], [0.202, 4.058, 11.763], [9.942, 9.518, 12.934], [5.701, 1.542, 8.085], [4.798, 2.138, 10.484], [1.453, 7.44, 9.842], [9.777, 0.232, 5.697], [1.214, 5.984, 10.438], [1.121, 2.605, 8.474], [9.886, 0.664, 13.17], [4.651, 5.591, 5.157], [5.046, 5.304, 8.312], [5.757, 1.38, 6.472], [10.408, 9.833, 9.457], [10.267, 6.33, 7.513], [8.555, 1.301, 12.459], [6.161, 8.542, 7.815], [0.676, 4.146, 8.317], [4.616, 1.277, 12.921], [8.3, 8.687, 6.145], [2.06, 7.514, 8.298], [2.782, 2.344, 6.081], [3.263, 0.054, 11.406], [6.246, 7.569, 5.372], [6.214, 5.723, 7.28], [0.049, 8.289, 9.952], [1.526, 10.242, 9.371], [10.303, 5.503, 11.116], [2.756, 3.814, 5.393], [6.211, 10.37, 5.998], [7.442, 2.19, 10.043], [10.495, 1.789, 7.632], [9.468, 9.701, 8.151], [2.093, 6.323, 5.988], [4.251, 1.66, 5.859], [4.155, 9.382, 9.178], [1.112, 2.27, 10.031], [6.129, 8.072, 10.461], [6.706, 8.83, 6.318], [8.045, 3.649, 6.014], [2.871, 9.651, 10.124], [5.054, 3.826, 12.526], [3.29, 5.213, 5.976], [7.67, 8.314, 12.562], [0.631, 1.477, 12.513], [4.656, 6.669, 9.08], [4.222, 2.533, 11.928], [5.688, 4.064, 9.124], [6.991, 10.378, 10.966], [9.778, 6.767, 12.025], [1.117, 7.121, 7.027], [8.139, 0.994, 10.918], [1.428, 1.684, 5.432], [7.371, 4.934, 5.185], [9.78, 4.975, 8.279], [1.118, 2.72, 11.589], [6.162, 5.963, 5.674], [6.855, 2.518, 6.037], [9.676, 9.382, 6.58], [8.59, 4.231, 7.453], [10.389, 1.69, 6.001], [5.266, 8.175, 9.104], [3.717, 4.89, 7.506], [0.492, 8.458, 6.335], [6.529, 9.022, 11.681], [9.312, 5.26, 9.82], [5.946, 2.481, 9.4], [9.228, 8.022, 12.932], [3.501, 8.997, 24.679], [2.947, 3.053, 16.318], [8.879, 3.193, 19.423], [7.379, 8.26, 17.601], [1.752, 2.597, 24.249], [1.753, 7.846, 24.247], [10.45, 3.99, 18.219], [7.004, 6.556, 24.616], [6.363, 0.839, 16.374], [3.502, 5.182, 23.149], [5.253, 7.845, 24.248], [3.481, 7.874, 21.068], [0.967, 2.887, 19.416], [4.498, 5.604, 14.242], [5.659, 0.582, 18.802], [0.006, -0.068, 23.148], [9.107, 8.343, 19.613], [0.675, 5.855, 18.816], [0.0, 3.747, 24.673], [5.251, 9.312, 22.86], [1.916, 1.527, 20.456], [5.152, 1.478, 20.616], [5.134, 6.801, 20.524], [0.011, 9.694, 18.864], [7.05, 4.088, 19.353], [6.979, 7.788, 20.755], [0.003, 6.558, 24.615], [3.504, 1.307, 24.622], [1.753, 4.061, 22.857], [7.099, 9.293, 19.402], [3.17, 9.07, 19.534], [8.755, 9.316, 22.856], [1.755, 1.334, 22.667], [8.756, 6.587, 22.661], [8.752, 2.595, 24.242], [0.003, 8.999, 24.673], [8.614, 1.47, 20.519], [7.0, 3.745, 24.668], [5.249, 1.333, 22.661], [7.004, 1.306, 24.612], [8.72, 6.62, 20.519], [1.84, 6.514, 20.527], [5.252, 6.584, 22.664], [1.477, 1.775, 15.802], [5.251, 2.596, 24.242], [8.752, 4.064, 22.854], [8.758, 1.336, 22.66], [0.002, 5.181, 23.147], [1.755, 6.583, 22.664], [7.003, -0.071, 23.146], [10.472, 0.513, 20.844], [3.503, 3.748, 24.675], [3.58, 0.069, 20.985], [7.002, 5.181, 23.147], [3.503, -0.07, 23.153], [10.458, 5.668, 21.098], [5.36, 6.94, 16.181], [7.049, 5.318, 21.003], [3.543, 5.415, 20.968], [3.62, 2.581, 20.332], [1.755, 9.31, 22.855], [8.754, 7.848, 24.244], [6.791, 2.64, 20.72], [3.502, 6.556, 24.619], [0.003, 1.306, 24.619], [5.25, 4.062, 22.853], [5.202, 9.361, 12.577], [7.003, 8.997, 24.672], [8.353, 5.63, 18.593], [9.858, 2.701, 16.71], [5.827, 5.768, 18.717], [9.823, 1.018, 14.768], [0.007, 1.438, 16.115], [1.653, 4.338, 17.079], [3.754, 3.262, 14.514], [1.925, 0.161, 18.98], [4.187, 4.777, 16.602], [4.212, 6.021, 15.748], [10.398, 6.07, 16.223], [2.874, 6.76, 15.776], [6.281, 3.841, 14.778], [5.026, 4.053, 14.08], [1.235, 8.438, 20.092], [9.322, 7.466, 14.47], [10.4, 0.281, 17.072], [7.003, 0.108, 21.033], [3.126, 9.919, 13.898], [1.519, 6.684, 17.284], [7.985, 5.926, 15.877], [4.143, 1.81, 17.283], [5.135, 8.525, 19.248], [3.992, 10.339, 12.814], [9.533, 4.919, 14.125], [8.596, 0.237, 18.996], [0.776, 8.333, 17.461], [2.893, 7.079, 18.6], [9.354, 5.998, 15.084], [5.667, 1.501, 17.468], [6.934, 6.564, 17.313], [6.24, 2.862, 17.995]]}, "run_times": ["melt and quench of 2 cells with the learned potential PET-MAD, 64 runs (172 atoms): 2,113 to 5,304 s each on 4 vCPUs (AMD EPYC, Intel Xeon).", "r²SCAN relaxation, 128 runs (172 atoms): 117 to 1,075 s each on 16 vCPUs (AMD EPYC, Intel Xeon).", "HSE06 single point, 4 runs (172 atoms): 440 to 732 s each on 16 vCPUs (AMD EPYC, Intel Xeon)."]}